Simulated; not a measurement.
{"formula": "La2Te2S", "space_group": "Cmc2_1", "property": "Seebeck coefficient against doping and temperature", "of": {"carriers": "electrons"}, "method": {"name": "Boltzmann equation at a constant relaxation time, on HSE06's bands with spin–orbit coupling, as our own script fitted them to its levels and r²SCAN's", "program": "The DFT code and BoltzTraP2 26.3.1", "known_error": "In our only tests with gaps over 1 eV in r²SCAN, on three oxides and TiCoSb, whose gaps reach 2.2 eV, it fell short of all 14 measured coefficients, typically by a third. Our checks add no k-points between the lines that a note describes, so a value can occasionally be off by several times what they show, above all where many bands cross near an edge, as in a supercell."}, "notes": ["Each mass is that of one parabolic band with as many electrons and the same conductivity or Seebeck coefficient.", "The values without an axis are for grains of all orientations side by side.", "While one sign of carrier conducts, the coefficient depends on how the relaxation time changes with energy, and not on its length. The second set of values has scattering in proportion to the density of states, which in doped crystals missed measurements by more, nearly always falling short, and sometimes had the wrong sign.", "The highest power factor is sought among the dopings of 10¹⁷ to 10²¹ per cm³ that give the coefficient the carriers' own sign, and leave the Fermi level within 0.5 eV of the gap.", "Doping only moves the Fermi level in the static crystal's bands, which is crude at 10²¹ per cm³. Phonon drag and polarons are left out, and whether the crystal can be so doped or so heated isn't calculated.", "The remaining notes are on the crystal's structure and ground state.", "The gap in r²SCAN+rVV10 is typically 20 to 30% too narrow, by our tests.", "With spin–orbit coupling a gap in r²SCAN+rVV10 is usually too narrow, so it needn't be nearer the real one than the gap without."], "structure": {"cell": {"a": 4.541, "b": 17.77, "c": 8.223}, "sites": [["La", "4a", 0, 0.0514, 0], ["La", "4a", 0, 0.3228, 0.0772], ["Te", "4a", 0, 0.3023, 0.4709], ["Te", "4a", 0, 0.4501, 0.8037], ["S", "4a", 0, 0.0955, 0.6607]], "relaxed_in": "r²SCAN+rVV10", "starting_structure": "a calculated one from the Alexandria database"}, "values": {"net_doping_per_cm3": [1e+18, 1e+19, 1e+20, 1e+21], "seebeck_coefficient_microvolt_per_K": {"300 K": [-414, -222, -76, -10], "600 K": [-508, -312, -137, -28], "900 K": [-563, -366, -181, -52]}, "seebeck_coefficient_with_scattering_by_density_of_states_microvolt_per_K": {"300 K": [-367, -176, -43, 8], "600 K": [-452, -257, -87, 14], "900 K": [-503, -306, -123, 10]}, "seebeck_coefficient_by_axis_microvolt_per_K": {"a": {"300 K": [-413, -222, -76, -15], "600 K": [-508, -312, -138, -31], "900 K": [-564, -368, -183, -50]}, "b": {"300 K": [-417, -226, -79, 31], "600 K": [-510, -314, -135, 29], "900 K": [-556, -359, -168, 11]}, "c": {"300 K": [-413, -221, -74, -17], "600 K": [-506, -311, -137, -48], "900 K": [-566, -370, -187, -86]}}, "conductivity_over_relaxation_time_1e18_per_ohm_m_s": {"300 K": [0.056, 0.55, 4.9, 27], "600 K": [0.051, 0.5, 4.6, 26], "900 K": [0.046, 0.46, 4.3, 25]}, "conductivity_over_relaxation_time_by_axis_1e18_per_ohm_m_s": {"a": {"300 K": [0.096, 0.95, 8.4, 51], "600 K": [0.087, 0.87, 8.0, 49], "900 K": [0.079, 0.79, 7.4, 45]}, "b": {"300 K": [0.033, 0.33, 3.1, 9.5], "600 K": [0.031, 0.31, 2.9, 9.5], "900 K": [0.028, 0.27, 2.6, 9.2]}, "c": {"300 K": [0.038, 0.37, 3.2, 21], "600 K": [0.034, 0.33, 3.1, 20], "900 K": [0.031, 0.3, 2.8, 20]}}, "undoped_seebeck_coefficient_microvolt_per_K": {"900 K": -516}, "undoped_seebeck_coefficient_with_scattering_by_density_of_states_microvolt_per_K": {"900 K": -877}, "undoped_seebeck_coefficient_by_axis_microvolt_per_K": {"a": {"900 K": -587}, "b": {"900 K": -634}, "c": {"900 K": -277}}, "undoped_conductivity_over_relaxation_time_1e18_per_ohm_m_s": {"900 K": 0.00021}, "undoped_conductivity_over_relaxation_time_by_axis_1e18_per_ohm_m_s": {"a": {"900 K": 0.00034}, "b": {"900 K": 0.00012}, "c": {"900 K": 0.00016}}, "undoped_carriers_of_each_sign_per_cm3": {"900 K": 3400000000000000.0}, "fermi_level_above_the_conduction_band_bottom_eV": {"300 K": [-0.06, 0.01, 0.13, 0.48], "600 K": [-0.18, -0.05, 0.11, 0.47], "900 K": [-0.32, -0.14, 0.07, 0.45]}, "conductivity_mass_in_electron_masses": {"300 K": [0.51, 0.51, 0.57, 1.0], "600 K": [0.56, 0.56, 0.61, 1.1], "900 K": [0.61, 0.62, 0.66, 1.1]}, "seebeck_mass_in_electron_masses": {"300 K": [0.54, 0.54, 0.57, 0.34], "600 K": [0.56, 0.56, 0.58, 0.47], "900 K": [0.57, 0.57, 0.58, 0.59]}, "highest_power_factor_over_relaxation_time_1e10_W_per_m_K2_s": {"300 K": 3.2, "600 K": 8.7, "900 K": 14}, "doping_at_that_power_factor_per_cm3": {"300 K": 4e+19, "600 K": 1e+20, "900 K": 1e+20}, "seebeck_coefficient_at_that_power_factor_microvolt_per_K": {"300 K": -132, "600 K": -140, "900 K": -154}, "gap_of_these_bands_eV": 1.65}, "ground_state": {"method": "r²SCAN+rVV10", "program": "dft", "energy_above_hull_meV_per_atom": 41, "magnetic_order": "none"}, "notes_on_the_results": {"notes": ["The bands are r²SCAN's, corrected by a fit to HSE06's own levels at 38 k-points. Near the edges the fit misses a point that is left out of it by about 5 meV, on average.", "The bands have a gap of 1.65 eV, against a gap of 1.39 eV in r²SCAN with spin–orbit coupling. HSE06 places f bands only roughly, so these results would be unreliable if the narrow f bands of La lay near a band edge, which this calculation doesn't tell.", "Within 0.3 eV of their bottom, the conduction bands have minima at the zone-boundary point k = (0, 1, 0) (one valley). Here k is in the reciprocal axes of the conventional cell. Valleys with a barrier of under 15 meV between them count as one. Where two bands cross, the interpolation can make the crossing look like a valley.", "The sums count the calculated bands' states within 1.2 eV of the band edges, with BoltzTraP2's limit on the Fermi function's argument (fd._FD_XMAX) set to 60. For the second set, our script finds the mean squared velocity at each energy in bins of 0.005 meV, on up to eight randomly shifted k-meshes.", "BoltzTraP2 interpolated the bands from 311 k-points that symmetry leaves distinct, and misses further points near the edges by about 1 meV. The crystal's lattice planes lie up to 8.9 Å apart, so each k-point near a band edge was put on a line of 16 across the zone, at right angles to those planes. As a check, the sums were repeated with lines of half as many, and with a Fourier series that is smoother from one line to the next, each time with other random shifts. That changes the given tables of Seebeck coefficients and conductivities by 1% or less, with a coefficient's size taken as at least 86 μV/K and at most 500.", "The undoped values hang on the gap, and the coefficient above all on the assumption that electrons and holes have the same relaxation time. At 900 K they hold only for a perfect crystal, since a real one's defects can outnumber so few carriers. At 300 and 600 K so few carriers cross the gap that they aren't given."]}, "run_times": {"this_property": ["r²SCAN single point, 2 runs (10 atoms): 32 s (36 k-points) and 67 s (144 k-points) on 4 vCPUs (Intel Xeon).", "r²SCAN single point with band energies, 3 runs (10 atoms, 36 k-points): from 18 s (bands at 15 k-points) to 35 s (bands at 62 k-points) on 4 vCPUs (AMD EPYC), summing to 73 s.", "r²SCAN+SOC single point with band energies, 5 runs (10 atoms, 36 k-points): from 15 s (bands at 5 k-points) to 70 s (bands at 68 k-points) on 16 vCPUs, summing to 3.2 min.", "Gaussian-process model of a hybrid's correction to the bands, 3 runs: 1 to 2 s each on 4 vCPUs (AMD EPYC), summing to 5 s.", "HSE06+SOC single point with band energies, 2 runs (10 atoms, 10 k-points, light settings): 6.4 min (bands at 14 k-points) and 7.3 min (bands at 18 k-points) on 16 vCPUs (Intel Xeon).", "r²SCAN+SOC single point with band energies, 2 runs (10 atoms, 36 k-points): 3.3 min (bands at 104 k-points) and 4.0 min (bands at 105 k-points) on 16 vCPUs (Intel Xeon).", "BoltzTraP2, band interpolation and Boltzmann transport, 3 runs (10 atoms, 20 bands): from 27 s to 35 s (both of those: 311 irreducible k-points) on 4 vCPUs (Intel Xeon), summing to 90 s.", "BoltzTraP2, band interpolation and search for valleys (10 atoms, 20 bands, 108 irreducible k-points): 4 s on 4 vCPUs (Intel Xeon).", "Together these used 6.8 vCPU-hours."]}}